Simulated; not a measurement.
{"formula": "Y2MgIr4Ga3", "space_group": "P-4m2", "property": "orbital make-up of the electronic states", "method": {"name": "r²SCAN, with Löwdin's projections of the states", "program": "our DFT code", "known_error": "In our tests on 61 crystals, our DFT code and VASP agreed within 0.05 eV on a centre and 1 point on a share nine times in ten, but another choice of orbitals often changes a share by 10 to 60% of itself, and typically moves a centre by 0.1 eV, or by 0.3 for an early metal's d and 0.7 for a metal's p."}, "notes": ["Our DFT code projects the states on free atoms' orbitals, made orthogonal by Löwdin's method, and our own script averages over energy, so counts and shares are approximate.", "A shell's centre is the mean energy of the middle 80% of its filled states, over all its element's atoms, and its marks are the means around their 10% and 90% points. Its count includes its share of the bonds, so a formally empty shell has one too.", "Energies are from the Fermi level, and states are counted down to −12 eV, or −17 for Y 4d, Ga 4s and Ga 4p. A shell may have gaps between its marks, so its centre is a mean and needn't be a level. Weight in a distant band can pull a mark far out, and the centre too.", "Densities of states are of both spins, and are converged to about 5%, except beside narrow peaks and in dips. Those at the Fermi level are averaged over about 0.1 eV, so beside a steep edge they take in its tail.", "The rest of the states lies in shells that aren't named, such as most elements' outer s, or in no orbital, as between the atoms. Most metals' empty p shells aren't projected on, so their neighbours' counts and shares take in part of that weight.", "The d shell of Y is wide enough to take in part of the neighbours' states, so its weight in the filled states and at the Fermi level can be too high.", "These states are calculated without spin–orbit coupling, which would split Ir 5d."], "values": {"filled_shells": {"Y 4d": {"electrons_per_atom": 1.8, "centre_eV": -2.84, "lower_mark_eV": -6.6, "upper_mark_eV": -0.6}, "Ir 5d": {"electrons_per_atom": 8.2, "centre_eV": -2.53, "lower_mark_eV": -4.4, "upper_mark_eV": -1.2}, "Ga 4s": {"electrons_per_atom": 1.2, "centre_eV": -7.3, "lower_mark_eV": -8.8, "upper_mark_eV": -2.9}, "Ga 4p": {"electrons_per_atom": 2.4, "centre_eV": -3.47, "lower_mark_eV": -5.7, "upper_mark_eV": -0.8}}, "states_at_the_fermi_level_per_eV_per_atom": 0.42, "mean_states_per_eV_per_atom_in_ranges_from_the_fermi_level": {"−1.5 to 0 eV": 0.59, "−0.3 to 0 eV": 0.43, "0 to 0.3 eV": 0.39, "0 to 1.5 eV": 0.48}, "shares_at_the_fermi_level_percent": {"Ir 5d": 34, "Ga 4p": 26, "Y 4d": 23, "Ga 4s": 4, "the rest": 13}, "states_at_the_fermi_level_per_eV_per_atom_of_its_element": {"Y 4d": 0.49, "Ir 5d": 0.36, "Ga 4s": 0.057, "Ga 4p": 0.37}}, "structure": {"cell": {"a": 4.165, "c": 10.477}, "sites": [["Y", "2g", 0, 0.5, 0.2677], ["Mg", "1a", 0, 0, 0], ["Ir", "1c", 0.5, 0.5, 0.5], ["Ir", "1d", 0, 0, 0.5], ["Ir", "2g", 0, 0.5, 0.857], ["Ga", "1b", 0.5, 0.5, 0], ["Ga", "2g", 0, 0.5, 0.6251]], "relaxed_in": "r²SCAN", "starting_structure": "a calculated one from the Alexandria database"}, "ground_state": {"method": "r²SCAN", "program": "our DFT code", "energy_above_hull_meV_per_atom": 38, "magnetic_order": "none"}, "notes_on_the_results": {"notes": ["Within 1.5 eV of the Fermi level the density of states, per eV and atom and averaged over about 0.1 eV, is highest (1.11) at the lower end of that range. Within 1.5 eV of the Fermi level it is lowest (0.34) at −0.55 eV."]}, "run_times": {"this_property": ["Our DFT code, r²SCAN single point with density of states (10 atoms, 324 k-points, 1,792-point k-mesh for the density of states): 34 s on 16 vCPUs (AMD EPYC)."]}}